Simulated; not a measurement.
{"formula": "YRh2In", "space_group": "P4/mmm", "property": "relaxed structure and formation energy", "method": {"name": "r²SCAN", "program": "dft", "known_error": "On alloys and other crystals with few anions or none in our tests, it missed measured formation enthalpies by 0.05 eV per atom and volumes by 1.5% on average. Its competing phases and elements may have used any of our builds. Put on one zero, their energies agreed within 0.13 meV per atom in nine of ten, but about one magnetic run in fifty ended in another state."}, "notes": ["A learned potential took the relaxation's first steps, and DFT finished it. No distortion of lower symmetry was looked for, except any that an order of spins or orbitals brings, so the crystal may be unstable against one.", "The hull is built from a list of measured and predicted phases of these elements, in the same method. Most of those were relaxed by a learned potential and then loosely by DFT, which in a few left the potential's cell as it was.", "In our tests the cohesive energies of 22 transition metals missed by 0.4 eV per atom on average, and a compound carries its elements' errors in proportion.", "The states at the Fermi level are averaged over about 0.1 eV.", "The formation energy is relative to hcp Y (ferromagnetic in r²SCAN, unlike the real metal; the moments lower that metal by about 40 meV per Y atom), fcc Rh and tetragonal In."], "values": {"formation_energy_eV_per_atom": -0.714, "energy_above_hull_meV_per_atom": 96, "cohesive_energy_eV_per_atom": 5.06, "band_gap_eV": 0.0, "states_at_fermi_level_per_eV_per_atom": 0.51, "unenhanced_sommerfeld_coefficient_mJ_per_K2_per_mol_of_atoms": 1.21, "density_g_per_cm3": 9.37, "volume_Å3_per_atom": 18.14, "magnetic_order": "none", "dimensions_of_bonding": 3, "is_polar": false, "nearest_neighbours_Å": {"Rh–In": 2.81, "Y–Rh": 2.93}, "neighbours": {"Y": "8 Rh at 2.93 Å, 2 In at 3.23 Å and 4 Y at 3.35 Å", "Rh": "4 In at 2.81 Å, 4 Y at 2.93 Å and 6 Rh (1 at 3.01, 4 at 3.35 and 1 at 3.45 Å)", "In": "8 Rh at 2.81 Å and 2 Y at 3.23 Å"}, "shortest_distances_of_other_pairs_Å": {"In–In": 3.35}, "lowest_mixture_of_other_formulas": [{"formula": "YRh3In2", "space_group": "P-3m1", "share_of_atoms": 0.5, "formation_energy_eV_per_atom": -0.715, "structure_is_from": "Alexandria"}, {"formula": "Y2Rh3In", "space_group": "P-3m1", "share_of_atoms": 0.5, "formation_energy_eV_per_atom": -0.817, "structure_is_from": "Alexandria"}], "energy_above_that_mixture_meV_per_atom": 52}, "structure": {"cell": {"a": 3.352, "c": 6.455}, "sites": [["Y", "1a", 0, 0, 0], ["Rh", "2h", 0.5, 0.5, 0.2669], ["In", "1b", 0, 0, 0.5]], "relaxed_in": "r²SCAN", "before_relaxation": {"source": "a calculated one from the Alexandria database", "space_group": "P4/mmm", "cell": {"a": 3.396, "c": 6.439}, "sites": [["Y", "1a", 0, 0, 0], ["Rh", "2h", 0.5, 0.5, 0.2654], ["In", "1b", 0, 0, 0.5]]}}, "notes_on_the_results": {"notes": ["The crystal lies 96 meV per atom above another structure of this formula, one from the Materials Project in space group Fm-3m. That structure has a formation energy of −0.810 eV per atom and 18.0 Å³ per atom, and is listed with 4 atoms in its primitive cell. On its own mesh of k-points, that structure's gap is zero in r²SCAN.", "No lower state came from starting with parallel spins."]}, "run_times": {"relaxation_and_ground_state": ["The learned potential PET-MAD, first guess at the structure, which DFT may not use (4 atoms): 7 s on 4 vCPUs (AMD EPYC).", "r²SCAN single point, 4 runs (4 atoms): from 6 s (432 k-points, light settings) to 12 s (432 k-points, spin-polarised, light settings) on 4 vCPUs (Intel Xeon), summing to 34 s.", "r²SCAN relaxation (4 atoms, 512 k-points, 5 steps): 13 s on 4 vCPUs (Intel Xeon).", "r²SCAN relaxation (4 atoms, 2,744 k-points, 4 steps): 12 s on 16 vCPUs (Intel Xeon).", "r²SCAN single point with band energies (4 atoms, 576 k-points, bands at 269 k-points): 10 s on 4 vCPUs (Intel Xeon).", "Together these used 7.5 vCPU-minutes."]}}